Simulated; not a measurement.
{"formula": "Pd8Zn2Se", "space_group": "Immm", "property": "optical response and colour of a metal", "method": {"name": "r²SCAN", "program": "dft", "known_error": "In our tests on 21 metals, its reflectance near 633 nm missed the measured one by 4 percentage points in the median, but by 19 to 28 in copper, TiN and AuAl₂, and in an earlier test by 38 in VN."}, "notes": ["The spectrum is that of independent particles, without local fields or spin–orbit coupling. The free electrons' damping isn't calculated, but taken as 0.1 eV. The transitions between bands are smeared by 0.1 eV, and their lifetimes, which would smooth peaks and dips, are left out.", "A reflectance is a flat surface's at normal incidence, and the colour is that of its mirror reflection in daylight. They and ε are means over polarisations. The film is free-standing and has that mean ε, and the sunlight is AM1.5G. The sphere is far smaller than the wavelength, and a value for a range is a mean over photon energy.", "The lowest plasmon is taken as the first energy at which ε₁ rises through zero with an ε₂ under 2, or under 5 if that zero is sharp."], "structure": {"cell": {"a": 4.444, "b": 5.654, "c": 13.371}, "sites": [["Pd", "4g", 0, 0.2594, 0], ["Pd", "4i", 0, 0, 0.1835], ["Pd", "8l", 0, 0.2395, 0.356], ["Zn", "4j", 0.5, 0, 0.3165], ["Se", "2b", 0, 0.5, 0.5]], "relaxed_in": "r²SCAN", "starting_structure": "a calculated one from the Alexandria database"}, "values": {"unscreened_plasma_energy_of_free_electrons_eV": 3.79, "least_unscreened_plasma_energy_over_polarisations_eV": 3.56, "polarisation_of_plasmon_and_onset": "along c", "lowest_plasmon_eV": null, "interband_onset_eV": null, "reflectance_percent": {"450 nm": 53, "550 nm": 59, "633 nm": 59, "650 nm": 59}, "permittivity_at_633_nm": {"ε1": -4.2, "ε2": 22}, "interband_ε2": {"0.5 eV": 63, "0.75 eV": 43, "1 eV": 38, "1.25 eV": 30, "1.5 eV": 28, "2 eV": 22, "3 eV": 11, "5 eV": 5.2}, "plasmonic_quality_−ε1/ε2_at_633_nm": 0.19, "colour_CIELAB": {"L*": 81, "a*": -1, "b*": 5, "C*": 5}, "sunlight_absorbed_by_an_opaque_piece_percent": 39, "daylight_through_a_10_nm_film_percent": 24, "width_of_hyperbolic_range_eV": 0.0, "absorption_of_a_small_sphere_in_water_um2_per_um3": {"400 to 700 nm": 18, "700 to 1350 nm": 4.8}, "mean_interband_ε2_from_800_to_2500_nm": 39}, "ground_state": {"method": "r²SCAN", "program": "dft", "energy_above_hull_meV_per_atom": 55, "magnetic_order": "none"}, "notes_on_the_results": {"notes": ["The free electrons' plasma energy is 3.79 eV (3.7 along a, 3.6 along b and 4.1 along c). The plasmon is given for light polarised along c, where the crystal conducts best. That polarisation's ε₁ first rises through zero at 6.48 eV, but with an ε₂ of 3.6 that is too damped to count as a plasmon. With such a loss a zero counts only if its width is under a fifth of its energy, and this one's width is 2.82 eV. That polarisation has no plasmon up to 24 eV.", "For light polarised along c, the ε₂ of the transitions between bands is already over 1 at 0.3 eV, the lowest energy that is looked at, so no onset is given.", "At 633 nm, depending on the polarisation, it reflects 58% along a, 63% along b and 55% along c, a contrast of 9 points by the unrounded values.", "The absorption of a small sphere of it in water has no strong, clear peak between 0.5 and 5 eV, but rises to 89 μm² per μm³ by 5 eV. The sphere's plasmon needs ε₁ near −3.5 and a small ε₂.", "From 5.80 eV to 6.48 eV, ε₁ is negative for one polarisation and positive for another, and that is the widest of several such stretches. But to count as hyperbolic it has to be larger in size than ε₂ in both, and no such range is 0.05 eV wide. Within that stretch it comes nearest at 6.11 eV, where ε is 0.01 + 4.2i along a, 0.36 + 4.0i along b and −0.38 + 4.1i along c.", "The remaining notes are on the crystal's structure and ground state.", "Another structure of this formula, one from OQMD in space group P4/mmm, lies 30 meV per atom below the crystal."]}, "run_times": {"this_property": ["r²SCAN single point with independent-particle optics (11 atoms, 432 k-points, 185 bands, k·p interpolation between the k-points): 5.7 min on 4 vCPUs (Intel Xeon)."]}}